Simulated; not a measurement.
{"fragment": "HF", "formula": "HF", "face": "IrSi(011)", "about": "Part of a network of reactions for the thermal atomic layer deposition of IrSi on itself. The slab was cut from the crystal at rev-vdW-DF2's lattice (a = 5.556, b = 3.295, c = 6.265 Å), and is 7.4 Å thick, with its lowest 50% of atoms held and Si outermost. In rev-vdW-DF2 it had the lowest surface energy, by only 1 to 3%, of 38 endings of 9 low-index faces that aren't polar, each in its smallest cell, at chemical potentials midway between those of the film's equilibria with its two neighbouring solids. In rev-vdW-DF2's tests of this slab with Cl, CO and an adatom, a finer k-mesh than the energies' moved an energy of adsorption by up to 0.03 eV (1.6%), and more held layers by 0.07 eV (4.1%), where the percentages are of those energies' mean size.", "method": "Plane-wave PAW DFT. rev-vdW-DF2 made the structures and vibrations, from starts that learned potentials proposed, and r²SCAN+rVV10, optB88-vdW and RPBE are single points on those structures. optB88-vdW is close kin to rev-vdW-DF2, so their agreement shows little, and RPBE has no dispersion, so it binds large fragments too weakly. A star marks what is adsorbed. Each fragment is alone in its cell on a clean face, where a film that grows is crowded and rough. Energies are electronic, with no zero-point energy unless they say so. The slab is Ir48Si48, with its lowest 48 atoms held, in a cell of 1.57 nm² by 22.5 Å, with a dipole correction. Its k-mesh is 2×2 shifted for structures and 2×2 shifted for energies, which are extrapolated from a Gaussian smearing of 0.2 eV. Each energy had a search for lower electronic states. rev-vdW-DF2's also tested for a magnet, and the other methods have spin only where it found one. Free molecules and solids were relaxed in rev-vdW-DF2 too, in cells and meshes of their own, and each method has one cutoff for them and the slab. Atoms count as bonded within 1.22 times the sum of their covalent radii plus 0.1 Å, and hollows of different stacking aren't told apart. Wavenumbers are with the slab held still, so by the reduced mass the stretch of a bond to one of its atoms is too low, by up to about half where that atom is much the lighter.", "search": "The learned potential PET-MAD relaxed 32 starts, which were made by docking it at random sites. It then tried 16 changes to the lowest. Another learned potential relaxed 48 more starts. DFT relaxed 5 of the proposed structures.", "known_errors": ["Against 9 binding energies of H, O and small molecules on Ru, Rh and Ir, derived from measurements, the mean absolute error was 0.33 eV (29% of the mean size) in rev-vdW-DF2, 0.49 (43%) in r²SCAN+rVV10, 0.33 (29%) in optB88-vdW and 0.29 (25%) in RPBE. In rev-vdW-DF2, all of them were too strong. RPBE's error is mostly that of NH₃ and two alkanes, which it binds too weakly or not at all. In rev-vdW-DF2, 7 differences between them of over 0.2 eV (0.61 on average) were 25% off, and 100% had the right sign. So rev-vdW-DF2 missed our pass mark (0.2 eV and 25%, with differences under 50% off and 85% right in sign). Trends between faces are barely tested. No measured case had a halogen, a precursor or a large ligand, or was on Mo or a compound.", "A random 75 early fragments were searched again, about three times as hard and from another seed. In rev-vdW-DF2 that found a state over 0.1 eV lower (3% of a mean formation energy) in 6 of them, by at most 0.8 eV. The larger ones among them had had about 50 to 65 starts on PET-MAD, where later ones have 112."], "first_starts_that_became_something_else_on_PET-MAD": {"F* + H*": 18}, "adsorption_energy_eV": {"reaction": "HF(g) → HF*", "rev-vdW-DF2": -0.32, "r²SCAN+rVV10": -0.39, "optB88-vdW": -0.33, "RPBE": -0.13, "range": "0.26 eV, 89% of their mean size (0.07 eV without RPBE)", "signs": "agree"}, "desorption": {"about": "Whole, by detailed balance with an ideal gas, assuming that every collision sticks with no barrier, on 15 sites a nm². It may react sooner. The adsorbate's atoms vibrate harmonically on a rigid slab, with imaginary modes and those under 50 cm⁻¹ raised to that, which understates the entropy of what is loosely bound.", "°C": [200, 300, 400], "rev-vdW-DF2_zero_point_change_on_adsorbing_eV": 0.03, "free_energy_of_adsorption_at_10_Pa_eV": {"rev-vdW-DF2": [0.62, 0.81, 1.0], "r²SCAN+rVV10": [0.55, 0.74, 0.93], "optB88-vdW": [0.61, 0.8, 0.99], "RPBE": [0.82, 1.01, 1.19]}, "log10_rate_constant_per_s": {"rev-vdW-DF2": [10.9, 11.3, 11.6], "r²SCAN+rVV10": [10.1, 10.7, 11.1], "optB88-vdW": [10.8, 11.2, 11.6], "RPBE": [13.0, 13.1, 13.1], "range": [2.9, 2.4, 2.0], "range_without_RPBE": [0.8, 0.6, 0.5]}}, "in_rev-vdW-DF2": {"bonded": "no bond to the slab", "bonds_to_the_slab_Å": "none, and the nearest contact is 2.48 Å", "own_bonds_Å": {"F1–H2": 0.95}, "bader_charge_e": -0.09, "bader_charges_e": {"F1": -0.73, "H2": 0.64}, "work_function_eV": {"clean": 4.95, "with_it": 5.29}, "largest_move_of_a_slab_atom_Å": 0.02, "wavenumbers_cm-1": "23 40 110 373 434 3420", "structure_Å": "F1 0.00 0.00 2.33; H2 0.11 -0.33 1.45"}, "run_times": ["a search for a fragment's poses with the learned potential PET-MAD (98 atoms): 310 s on 16 vCPUs (Intel Xeon).", "relaxations with a learned potential, and not DFT (98 atoms): 8 s on one shared H100.", "rev-vdW-DF2 relaxation of a slab, 6 runs (96 to 98 atoms): 55 to 520 s each on 16 vCPUs (AMD EPYC, Intel Xeon).", "rev-vdW-DF2 single point on a slab, with a search for lower electronic states, 3 runs (96 to 98 atoms): 24 to 680 s each on 16 vCPUs (AMD EPYC, Intel Xeon).", "r²SCAN+rVV10 single point on a slab, with a search for lower electronic states, 2 runs (96 to 98 atoms): 126 to 227 s each on 16 vCPUs (AMD EPYC, Intel Xeon).", "optB88-vdW single point on a slab, with a search for lower electronic states, 2 runs (96 to 98 atoms): 24 to 204 s each on 16 vCPUs (AMD EPYC, Intel Xeon).", "RPBE single point on a slab, with a search for lower electronic states, 2 runs (96 to 98 atoms): 22 to 29 s each on 16 vCPUs (AMD EPYC).", "rev-vdW-DF2 force constants of an adsorbate by finite differences in the DFT code (98 atoms): 721 s on 16 vCPUs (Intel Xeon)."]}